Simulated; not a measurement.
{"formula": "Ac5Pd2O12", "space_group": "C2/m", "property": "magnetic ground state among collinear orders", "method": {"name": "r²SCAN", "program": "dft", "known_error": "On oxides and halides that come out as metals without a U in our tests, it told rightly whether a magnet has a net moment or is an antiferromagnet in 25 of 44, and gave moments to 32 of 38 that have no magnetic order."}, "notes": ["The moments are spins alone, and a site's is that within a sphere whose radius is about 0.4 of its atom's shortest bond.", "A label such as O1 counts that element's sites, in the structure's order.", "The values with spin–orbit coupling rest on a further run, with no atom moved and the spins started along c. All the others leave it out.", "Without a U, r²SCAN can turn an insulating oxide or halide with moments into a metal.", "r²SCAN can give a metal moments that are too large, or that the real one lacks, and can choose the wrong order."], "caution": "Some of these results are doubtful; see the notes after them.", "values": {"magnetic_order": "ferromagnetic", "kind_of_order_is_decided_in_this_method": true, "net_moment_μB_per_formula_unit": 1.0, "magnetisation_T": 0.037, "site_moments_μB": {"Pd": 0.13, "O1": 0.05, "O2": 0.04, "O4": 0.09}, "spin_polarisation_at_fermi_level_percent": -81, "whole_band_gap_of_the_insulating_spin_eV": 1.47, "with_spin_orbit": {"net_spin_moment_μB_per_formula_unit": 0.85}, "without_it_on_the_same_k_points": {"net_spin_moment_μB_per_formula_unit": 1.0}, "list_of_orders": [{"order": "parallel spins", "energy_meV_per_magnetic_atom": 0}, {"order": "no moments", "energy_meV_per_magnetic_atom": 12.6}]}, "structure": {"cell": {"a": 13.334, "b": 6.23, "c": 7.981, "beta": 107.04}, "sites": [["Pd", "4g", 0, 0.2448, 0], ["Ac", "2c", 0, 0, 0.5], ["Ac", "4i", 0.3054, 0, 0.161], ["Ac", "4i", 0.3108, 0, 0.6459], ["O", "4i", -0.0002, 0, 0.1625], ["O", "4i", 0.4983, 0, 0.162], ["O", "8j", 0.1543, 0.2479, 0.5792], ["O", "8j", 0.1563, 0.2588, 0.077]], "relaxed_in": "r²SCAN", "starting_structure": "a calculated one from the Alexandria database"}, "ground_state": {"method": "r²SCAN", "program": "dft", "energy_above_hull_meV_per_atom": 14}, "notes_on_the_results": {"notes": ["By their coarse meshes of k-points, the list's energies can be several meV off.", "The polarisation is averaged over about 0.1 eV, and is negative since it favours the minority spin.", "This is the lowest state found from seven collinear starts. The list's distances and energies, per Pd, are from rougher runs with fewer k-points, on the structure relaxed from parallel spins. With the two compared states relaxed and with the full k-points, the best other state lies 11.7 meV per Pd higher.", "It is a half-metal, with its gap in the majority spin. The polarisation's average reaches an edge of that gap, so the polarisation isn't a half-metal's 100% in the other spin, and the crystal may only be near one."]}}